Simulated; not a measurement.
{"formula": "Tl2U3WO12", "space_group": "P-1", "property": "magnetic ground state among collinear orders", "method": {"name": "r²SCAN+U (U = 1 eV on uranium and 3 eV on W)", "program": "dft", "known_error": "On oxides and halides of Ce and uranium we have tested it on only two measured magnets, which are too few to give its error."}, "notes": ["The moments are spins alone, and a site's is that within a sphere whose radius is about 0.4 of its atom's shortest bond.", "A label such as U1 counts that element's sites, in the structure's order.", "The values with spin–orbit coupling rest on a further run, with no atom moved and the spins started along c. All the others leave it out. A small change in an actinide's spin doesn't show that the coupling matters little.", "The moments on uranium are the spins alone, without the orbital moment, which opposes the spin and is usually as large or larger. The real moments on uranium, and their order, may be quite different, or they may vanish.", "In our tests on UO₂, CeO₂ and CeF₃, the gap in r²SCAN+U was about 1 to 3 eV too narrow (against the measured gaps in Chen and Kaltsoyannis, J. Phys. Chem. C 126, 11426, 2022; Lukens et al., Chemical Science, 2023; and Itoh et al., Journal of Luminescence, 2009).", "With spin–orbit coupling a gap in r²SCAN+U is usually too narrow, so it needn't be nearer the real one than the gap without.", "With a U, an order of the d orbitals can distort a crystal far more than it really does."], "caution": "Some of these results are doubtful; see the notes after them.", "structure": {"cell": {"a": 7.716, "b": 7.734, "c": 7.744, "alpha": 61.52, "beta": 61.14, "gamma": 62.12}, "sites": [["Tl", "2i", 0.1847, 0.6953, 0.4644], ["U", "1a", 0, 0, 0], ["U", "1e", 0.5, 0.5, 0], ["U", "1f", 0.5, 0, 0.5], ["W", "1d", 0.5, 0, 0], ["O", "2i", 0.1777, 0.0623, 0.6807], ["O", "2i", 0.1974, 0.675, 0.0765], ["O", "2i", 0.2117, 0.0476, 0.0655], ["O", "2i", 0.4431, 0.9404, 0.2898], ["O", "2i", 0.446, 0.3242, 0.3112], ["O", "2i", 0.4492, 0.2857, 0.9406]], "relaxed_in": "r²SCAN+U (U = 1 eV on uranium and 3 eV on W)", "starting_structure": "a calculated one from the Alexandria database"}, "values": {"magnetic_order": "antiferromagnetic", "kind_of_order_is_decided_in_this_method": true, "net_moment_μB_per_formula_unit": 0.0, "site_moments_μB": {"U1": [0.9, -0.9], "U3": [0.91, -0.91]}, "with_spin_orbit": {"sizes_of_spin_moments_μB": {"U": {"from": 0.0, "to": 0.84}}}, "without_it_on_the_same_k_points": {"sizes_of_spin_moments_μB": {"U": {"from": 0.0, "to": 0.91}}}, "list_of_orders": [{"order": "the ground state's order (spins opposed in all of the U1–U3 pairs at 3.93 Å, none at 6.66 Å and all at 6.90 Å)", "energy_meV_per_magnetic_atom": -4.1}, {"order": "spins opposed in all of the U1–U3 pairs at 3.93 Å, none at 6.66 Å and none at 6.90 Å", "energy_meV_per_magnetic_atom": -4.0}, {"order": "spins opposed in all of the U1–U3 pairs at 3.93 Å, all at 6.66 Å and all at 6.90 Å", "energy_meV_per_magnetic_atom": -3.8}, {"order": "spins opposed in all of the U1–U3 pairs at 3.93 Å, all at 6.66 Å and none at 6.90 Å", "energy_meV_per_magnetic_atom": -3.7}, {"order": "parallel spins", "energy_meV_per_magnetic_atom": 0}]}, "ground_state": {"method": "r²SCAN+U", "program": "dft", "energy_above_hull_meV_per_atom": 49}, "notes_on_the_results": {"notes": ["By their coarse meshes of k-points, the list's energies can be several meV off.", "The crystal's relaxation began in space group R-3m with 18 atoms in the primitive cell, and didn't keep that symmetry.", "Spins are opposed in all of the U1–U3 pairs at 3.93 Å. The spins form alternating (−1 1 1) layers, 3.4 Å apart.", "This is the lowest state found from ten collinear starts. The list's distances and energies, per magnetic atom, are from rougher runs with fewer k-points, on the structure relaxed from parallel spins. With the full k-points, and relaxed only where that promised a gain, this state lies 4.1 meV per magnetic atom below parallel spins. Relaxing this order promised next to no gain, so its structure is the one to which the parallel start relaxed. The list leaves out further states, from −2.0 up. The atoms that count as magnetic here are 2/3 of the U.", "The electrons with a U may settle in several states, and this is the lowest that a search found in this cell. The orbitals with a U have less symmetry than the starting structure, and the atoms were free to follow.", "The ground state's band edges weren't searched for again with spin–orbit coupling, so its gap with that may be too wide."]}}